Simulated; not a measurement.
{"formula": "Y2Rh5Ge2Bi", "space_group": "P4/mbm", "property": "optical response and colour of a metal", "method": {"name": "r²SCAN", "program": "dft", "known_error": "In our tests on 21 metals, its reflectance near 633 nm missed the measured one by 4 percentage points in the median, but by 19 to 28 in copper, TiN and AuAl₂, and in an earlier test by 38 in VN."}, "notes": ["The spectrum is that of independent particles, without local fields or spin–orbit coupling. The free electrons' damping isn't calculated, but taken as 0.1 eV. The transitions between bands are smeared by 0.1 eV, and their lifetimes, which would smooth peaks and dips, are left out.", "A reflectance is a flat surface's at normal incidence, and the colour is that of its mirror reflection in daylight. They and ε are means over polarisations. The film is free-standing and has that mean ε, and the sunlight is AM1.5G. The sphere is far smaller than the wavelength, and a value for a range is a mean over photon energy.", "The lowest plasmon is taken as the first energy at which ε₁ rises through zero with an ε₂ under 2, or under 5 if that zero is sharp. The strongest peak of energy loss can lie far higher. Over 8 eV ε₁ often grazes zero, so the plasmon can be many eV wide, and another zero could have counted. Its energy hasn't been tested against measurement."], "structure": {"cell": {"a": 9.858, "c": 3.641}, "sites": [["Y", "4g", 0.1761, 0.6761, 0], ["Rh", "2c", 0, 0.5, 0.5], ["Rh", "8j", 0.0691, 0.2176, 0.5], ["Ge", "4g", 0.3794, 0.8794, 0], ["Bi", "2a", 0, 0, 0]], "relaxed_in": "r²SCAN", "starting_structure": "a calculated one from the Alexandria database"}, "values": {"unscreened_plasma_energy_of_free_electrons_eV": 3.58, "least_unscreened_plasma_energy_over_polarisations_eV": 2.27, "polarisation_of_plasmon_and_onset": "along c", "lowest_plasmon_eV": 17.8, "interband_onset_eV": null, "reflectance_percent": {"450 nm": 45, "550 nm": 48, "633 nm": 48, "650 nm": 49}, "permittivity_at_633_nm": {"ε1": 2.7, "ε2": 15}, "interband_ε2": {"0.5 eV": 55, "0.75 eV": 36, "1 eV": 27, "1.25 eV": 21, "1.5 eV": 19, "2 eV": 15, "3 eV": 12, "5 eV": 9.3}, "colour_CIELAB": {"L*": 75, "a*": -2, "b*": 3, "C*": 3}, "sunlight_absorbed_by_an_opaque_piece_percent": 46, "daylight_through_a_10_nm_film_percent": 28, "width_of_hyperbolic_range_eV": 0.0, "absorption_of_a_small_sphere_in_water_um2_per_um3": {"400 to 700 nm": 15, "700 to 1350 nm": 5.7}, "mean_interband_ε2_from_800_to_2500_nm": 29}, "ground_state": {"method": "r²SCAN", "program": "dft", "energy_above_hull_meV_per_atom": 56, "magnetic_order": "none"}, "notes_on_the_results": {"notes": ["The free electrons' plasma energy is 3.58 eV (2.3 across c and 5.3 along c). The plasmon is given for light polarised along c, where the crystal conducts best. That polarisation's ε₁ first rises through zero at 2.93 eV, but with an ε₂ of 11 that is too damped to count as a plasmon. The lowest zero that is sharp, or has little loss, is the plasmon at 17.80 eV.", "For light polarised along c, the ε₂ of the transitions between bands is already over 1 at 0.3 eV, the lowest energy that is looked at, so no onset is given. A clear window, in which it stays under 1 just above the plasmon, is looked for only where the plasmon lies under 5 eV.", "At 633 nm, by axis, ε is 6.3 + 15i across c and −4.3 + 15i along c. Depending on the polarisation, it reflects 44% across c and 56% along c, a contrast of 11 points by the unrounded values.", "The absorption of a small sphere of it in water has no strong, clear peak between 0.5 and 5 eV, but rises to 54 μm² per μm³ by 5 eV. The sphere's plasmon needs ε₁ near −3.5 and a small ε₂.", "From 0.85 eV to 2.93 eV, ε₁ is negative for one polarisation and positive for another, and that is the widest of several such stretches. But to count as hyperbolic it has to be larger in size than ε₂ in both, and no such range is 0.05 eV wide. Within that stretch it comes nearest at 1.48 eV, where ε is 8.0 + 19i across c and −13 + 20i along c."]}, "run_times": {"this_property": ["r²SCAN single point with independent-particle optics (20 atoms, 192 k-points, 96-point k-mesh for the optics, 328 bands, k·p interpolation between the k-points): 13 min on 4 vCPUs (Intel Xeon)."]}}